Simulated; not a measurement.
{"formula": "Sc4Hf3O12", "space_group": "P-1", "property": "relaxed structure and formation energy", "method": {"name": "r²SCAN", "program": "dft", "known_error": "On oxides and halides in our tests, it missed measured formation enthalpies by 0.07 eV per atom and volumes by 1% on average. Its competing phases and elements may have used any of our builds. Put on one zero, their energies agreed within 0.13 meV per atom in nine of ten, but about one magnetic run in fifty ended in another state."}, "notes": ["A learned potential took the relaxation's first steps, and DFT finished it. No distortion of lower symmetry was looked for, except any that an order of spins or orbitals brings, so the crystal may be unstable against one.", "The values with spin–orbit coupling rest on a further run, with no atom moved. All the others leave it out.", "The hull is built from a list of measured and predicted phases of these elements, in the same method. Most of those were relaxed by a learned potential and then loosely by DFT, which in a few left the potential's cell as it was.", "In our tests the cohesive energies of 22 transition metals missed by 0.4 eV per atom on average, and a compound carries its elements' errors in proportion.", "A label such as Sc1 counts that element's sites, in the structure's order.", "The formation energy is relative to hcp Sc (ferromagnetic in r²SCAN, unlike the real metal; the moments lower that metal by about 40 meV per Sc atom), hcp Hf and O₂ molecules.", "The relaxed crystal is itself among the listed phases, one from the Materials Project.", "The gap in r²SCAN is typically 20 to 30% too narrow, by our tests."], "structure": {"cell": {"a": 6.156, "b": 6.152, "c": 12.214, "alpha": 99.41, "beta": 99.34, "gamma": 99.7}, "sites": [["Sc", "2i", 0.1051, 0.1363, 0.4059], ["Sc", "2i", 0.1786, 0.3945, 0.6814], ["Sc", "2i", 0.1873, 0.3926, 0.1798], ["Sc", "2i", 0.3585, 0.6789, 0.9456], ["Hf", "2i", 0.1112, 0.1402, 0.9058], ["Hf", "2i", 0.3579, 0.6827, 0.4442], ["Hf", "2i", 0.496, 0.9945, 0.7509], ["O", "2i", 0.0702, 0.4188, 0.8405], ["O", "2i", 0.0814, 0.8247, 0.9639], ["O", "2i", 0.084, 0.8217, 0.4634], ["O", "2i", 0.0848, 0.4222, 0.3415], ["O", "2i", 0.1743, 0.0621, 0.7116], ["O", "2i", 0.1828, 0.0558, 0.2004], ["O", "2i", 0.3179, 0.4151, 0.0374], ["O", "2i", 0.3241, 0.4266, 0.5403], ["O", "2i", 0.4022, 0.6765, 0.7783], ["O", "2i", 0.4069, 0.6833, 0.2817], ["O", "2i", 0.4396, 0.0953, 0.911], ["O", "2i", 0.4445, 0.0917, 0.4118]], "relaxed_in": "r²SCAN", "before_relaxation": {"source": "a calculated one from the Materials Project", "space_group": "P-1", "cell": {"a": 6.142, "b": 6.145, "c": 12.213, "alpha": 99.38, "beta": 99.34, "gamma": 99.63}, "sites": [["Sc", "2i", 0.1055, 0.1359, 0.4055], ["Sc", "2i", 0.18, 0.394, 0.6815], ["Sc", "2i", 0.1898, 0.392, 0.1803], ["Sc", "2i", 0.359, 0.6808, 0.9455], ["Hf", "2i", 0.1109, 0.1407, 0.9061], ["Hf", "2i", 0.358, 0.6823, 0.4446], ["Hf", "2i", 0.4963, 0.995, 0.7506], ["O", "2i", 0.0709, 0.4186, 0.8406], ["O", "2i", 0.0802, 0.826, 0.964], ["O", "2i", 0.0848, 0.8212, 0.4633], ["O", "2i", 0.0863, 0.4233, 0.3417], ["O", "2i", 0.1755, 0.0611, 0.7116], ["O", "2i", 0.182, 0.0524, 0.2007], ["O", "2i", 0.3173, 0.4141, 0.0367], ["O", "2i", 0.3249, 0.427, 0.5398], ["O", "2i", 0.4064, 0.677, 0.7779], ["O", "2i", 0.4085, 0.6848, 0.2828], ["O", "2i", 0.438, 0.0932, 0.9102], ["O", "2i", 0.4473, 0.0929, 0.4118]]}}, "values": {"formation_energy_eV_per_atom": -3.816, "energy_above_hull_meV_per_atom": 15, "cohesive_energy_eV_per_atom": 7.46, "band_gap_eV": 4.78, "gap_is_direct": false, "least_direct_gap_eV": 4.85, "density_g_per_cm3": 6.83, "volume_Å3_per_atom": 11.61, "magnetic_order": "none", "formation_energy_with_spin_orbit_eV_per_atom": -3.814, "band_gap_with_spin_orbit_eV": 4.77, "least_direct_gap_with_spin_orbit_eV": 4.85, "dimensions_of_bonding": 3, "is_polar": false, "nearest_neighbours_Å": {"Hf–O": 2.04, "Sc–O": 2.05}, "neighbours": {"Sc1, Sc2, Sc3 and Sc4": "7 O (6 at 2.05 to 2.28 and 1 at 2.61 to 2.66 Å)", "Hf1": "7 O at 2.04 to 2.45 Å", "Hf2": "7 O (6 at 2.04 to 2.17 and 1 at 2.59 Å)", "Hf3": "6 O at 2.04 to 2.09 Å [HfO₆ octahedron, angles 80 to 99°]", "O1 and O3": "1 Hf at 2.04 Å and 3 Sc at 2.12 to 2.26 Å", "O2 and O8": "2 Sc at 2.08 to 2.28 Å and 2 Hf at 2.12 to 2.16 Å", "O4 and O7": "3 Sc at 2.05 to 2.16 Å and 1 Hf at 2.17 to 2.19 Å", "O5": "2 Hf at 2.09 and 2.45 Å and 2 Sc at 2.10 and 2.13 Å", "O6, O10 and O11": "2 Hf at 2.05 to 2.10 Å and 2 Sc (1 at 2.11 to 2.12 and 1 at 2.61 to 2.66 Å)", "O9": "1 Hf at 2.04 Å and 3 Sc (1 at 2.07, 1 at 2.10 and 1 at 2.62 Å)", "O12": "3 Hf (1 at 2.08, 1 at 2.11 and 1 at 2.59 Å) and 1 Sc at 2.14 Å"}, "shortest_distances_of_other_pairs_Å": {"Sc–Sc": 3.32, "Sc–Hf": 3.33, "Hf–Hf": 3.39}, "lowest_mixture_of_other_formulas": [{"formula": "Sc2O3", "space_group": "Ia-3", "share_of_atoms": 0.526, "formation_energy_eV_per_atom": -3.857, "structure_is_from": "the Materials Project"}, {"formula": "HfO2", "space_group": "P2_1/c", "share_of_atoms": 0.474, "formation_energy_eV_per_atom": -3.802, "structure_is_from": "the Materials Project"}], "energy_above_that_mixture_meV_per_atom": 15}, "notes_on_the_results": {"notes": ["Through its 7 O, Sc1 shares edges with 4 Sc and 5 Hf, and corners with 1 Sc and 2 Hf. Through their 7 O, Sc2 to Sc4 each share edges with 5 Sc and 4 Hf, and corners with 1 Sc and 2 Hf. Through its 7 O, Hf1 shares edges with 7 Sc and 2 Hf, and corners with 2 Sc and 1 Hf. Through its 7 O, Hf2 shares edges with 6 Sc and 3 Hf, and corners with 2 Sc and 1 Hf. Through its 6 O, Hf3 shares edges with 4 Sc and 2 Hf, and corners with 4 Sc and 2 Hf (Hf–O–Hf 131 to 134°).", "Another structure of this formula, one from the Materials Project in space group P1, is level with the crystal, and has nearly the same volume.", "No moments survive from a start with parallel spins.", "The band gap is indirect, from Γ to the zone-boundary point k = (0.5, −0.5, 0). The least direct gap lies at the zone-boundary point k = (0.5, −0.5, 0). Here k is in the reciprocal axes of the conventional cell."]}, "run_times": {"relaxation_and_ground_state": ["The learned potential PET-MAD, first guess at the structure, which DFT may not use (38 atoms): 15 s on 4 vCPUs (Intel Xeon).", "r²SCAN single point, 3 runs (38 atoms): from 35 s (24 k-points, spin-polarised) to 78 s (100 k-points) on 4 vCPUs (AMD EPYC), summing to 2.6 min.", "r²SCAN relaxation (38 atoms, 24 k-points, 6 steps): 4 s on one H100 GPU.", "r²SCAN single point with band energies, 2 runs (38 atoms, 24 k-points): 4 s (bands at 108 k-points) and 4 s (bands at 83 k-points) on one H100 GPU.", "r²SCAN+SOC single point with band energies (38 atoms, 18 k-points, bands at 13 k-points): 4 s on one H100 GPU.", "Together these used 12 vCPU-minutes and 15 s of an H100."]}}